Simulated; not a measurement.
{"formula": "Ho2NBr3", "space_group": "C2/m", "property": "orbital make-up of the electronic states", "method": {"name": "r²SCAN+rVV10, with Löwdin's projections of the states", "program": "our DFT code", "known_error": "In our tests on 61 crystals, our DFT code and VASP agreed within 0.05 eV on a centre and 1 point on a share nine times in ten, but another choice of orbitals often changes a share by 10 to 60% of itself, and typically moves a centre by 0.1 eV, or by 0.3 for an early metal's d and 0.7 for a metal's p."}, "notes": ["Our DFT code projects the states on free atoms' orbitals, made orthogonal by Löwdin's method, and our own script averages over energy, so counts and shares are approximate.", "A shell's centre is the mean energy of the middle 80% of its filled states, over all its element's atoms, and its marks are the means around their 10% and 90% points. Its count includes its share of the bonds, so a formally empty shell has one too.", "What a shell has below the lowest energy that is counted, as in the 2s bands of N, O and F, is left out, so its count can be short.", "Energies are from the valence-band top, and states are counted down to −12 eV. A shell may have gaps between its marks, so its centre is a mean and needn't be a level. Weight in a distant band can pull a mark far out, and the centre too.", "The shares of the highest filled and the lowest empty state are means over any states that are degenerate with them. Those within 0.3 eV can differ, since a flatter band nearby can outweigh that state.", "The rest of the states lies in shells that aren't named, such as most elements' outer s, or in no orbital, as between the atoms. Most metals' empty p shells aren't projected on, so their neighbours' counts and shares take in part of that weight.", "The d shell of Ho is wide enough to take in part of the neighbours' states, so its weight in the filled states can be too high.", "These states are calculated without spin–orbit coupling, which would split Br 4p.", "The remaining notes are on the crystal's structure and ground state.", "Ho is calculated as trivalent, with its 4f electrons held in the core, so their moment and levels are left out. Its PAW file is pslibrary's, regenerated with an added f projector that was set by agreement with VASP.", "The gap in r²SCAN+rVV10 is usually too narrow, but the 4f levels that are left out, above all Pr's and Tb's, can really lie inside a wide gap, and make the real one narrower still."], "caution": "The crystal's structure or ground state is in some doubt; see the notes after the results.", "structure": {"cell": {"a": 16.804, "b": 3.818, "c": 10.952, "beta": 121.59}, "sites": [["Ho", "4i", 0.0802, 0, 0.4557], ["Ho", "4i", 0.3657, 0, 0.2139], ["N", "4i", 0.0741, 0, 0.654], ["Br", "4i", 0.1631, 0, 0.015], ["Br", "4i", 0.2758, 0, 0.383], ["Br", "4i", 0.4525, 0, 0.7604]], "relaxed_in": "r²SCAN+rVV10", "starting_structure": "a calculated one, made by putting other elements into a structure from the Materials Project or the Crystallography Open Database and relaxing it with the learned potential PET-OMat"}, "values": {"filled_shells": {"Ho 5d": {"electrons_per_atom": 1.6, "centre_eV": -2.36, "lower_mark_eV": -5.8, "upper_mark_eV": -0.7}, "N 2p": {"electrons_per_atom": 4.1, "centre_eV": -1.09, "lower_mark_eV": -2.6, "upper_mark_eV": -0.3}, "Br 4p": {"electrons_per_atom": 5.3, "centre_eV": -2.65, "lower_mark_eV": -3.9, "upper_mark_eV": -1.2}}, "shares_within_0.3_eV_of_the_valence_band_top_percent": {"N 2p": 74, "Ho 5d": 12, "Br 4p": 11, "the rest": 3}, "shares_within_0.3_eV_of_the_conduction_band_bottom_percent": {"Ho 5d": 68, "Br 4p": 17, "N 2p": 2, "the rest": 13}, "shares_of_the_highest_filled_state_percent": {"N 2p": 81, "Ho 5d": 9, "Br 4p": 7, "the rest": 4}, "shares_of_the_lowest_empty_state_percent": {"Ho 5d": 69, "Br 4p": 17, "N 2p": 1, "the rest": 13}}, "ground_state": {"method": "r²SCAN+rVV10", "program": "our DFT code", "energy_above_hull_meV_per_atom": 6, "magnetic_order_without_4f_moments": "none"}, "notes_on_the_results": {"notes": ["The remaining notes are on the crystal's structure and ground state.", "The crystal lies 6 meV per atom above another structure of this formula, one built by analogy with a form of Gd₂NBr₃, in space group P-1."]}, "run_times": {"this_property": ["Our DFT code, r²SCAN+rVV10 single point with density of states (12 atoms, 7×7×7 k-mesh, 15×15×15 k-mesh for the density of states): 2.7 min on 16 vCPUs (Intel Xeon)."]}}